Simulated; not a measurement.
{"material": "amorphous SiO₂/largely crystalline HfO₂ with an oxide layer of 50% Mo and 50% Pr", "family": "dipole layers between amorphous silica and largely crystalline hafnia", "design": {"dopant": "Pr", "codopant": "Mo", "share": 50}, "added_cations_1e14_per_cm2": {"Mo": 3.63, "Pr": 3.63}, "method": "Learned potentials made this structure. NEP89 quenched the two films, and PET-MAD relaxed them, and then, with every mass set to 25 u, melted the middle of the stack at 5000 K, held it at 3200 K for 4.5 ps, cooled it to 1400 K in 9 ps and then to 100 K, and relaxed it. r²SCAN in our DFT code at 500 eV (PAW, Γ point, dipole correction) then relaxed it for up to 12 steps, towards 0.12 eV/Å. Atoms tagged 0 stayed where the potentials put them, and those tagged 2 moved as one body. The undoped stacks' and crystalline oxides' values were calculated beforehand in our DFT code, with the same PAW files. A threshold shift is the vacuum step of a blank, which is the same stack with a layer of HfO₂, less this stack's. The learned potential is poor for open 4f shells, so it melted La in place of Pr, and only the DFT relaxation tells the two apart. There Pr is trivalent, with its 4f electrons held in the core, so their levels are left out of the gap.", "check_against_measurements": "This method missed its check: for six elements, differences between mean shifts were 0.32 V off, where 0.25 was allowed and predicting no change gives 0.44. That supports a large change's direction, and not its size. The other quantities are unchecked. No measured shift was compared for Mo. No measured shift was compared for Pr.", "limits": "There is no silicon channel, gate metal or fixed charge, and the layer was put at the interface by hand. The potentials have no explicit long-range electrostatics. PET-MAD's energies favour large dipoles more than r²SCAN's do, so it probably exaggerates differences between layers. The slab's free faces can set its gap. The melt's height is fixed by an assumed volume for each oxide, which the added thickness mostly repeats.", "note": "This is one small glass. Its step scatters from glass to glass by 0.6 to 1.2 V, depending on the layer, so only the mean of many is a prediction. A state's shares are as our DFT code divides it among the atoms, and another division would give other shares.", "caution": "Some of these results are doubtful; see the notes after them.", "zero_of_the_shifts": "The blank only adds HfO₂ to HfO₂, which should shift nothing, yet its vacuum step lies 0.26 ± 0.05 V from that of the stack with no layer, for an unknown cause. So the zero of these shifts is unsure by about that much, and those from the blank were mostly more negative than the measured ones.", "threshold_shift_of_all_cells_V": {"mean": -0.447, "standard_error": 0.077, "cells": 127, "mean_from_the_stack_with_no_layer": -0.185}, "r2SCAN": {"vacuum_step_hafnia_less_silica_eV": -1.782, "slab_gap_eV": 2.628, "highest_filled_state_shares": {"O": 0.96, "Si": 0.04, "Hf": 0.0, "Pr": 0.0, "Mo": 0.0}, "lowest_empty_state_shares": {"O": 0.37, "Si": 0.01, "Hf": 0.01, "Pr": 0.02, "Mo": 0.59}, "threshold_shift_V": 0.159, "largest_force_left_eV_per_angstrom": 0.321, "dopants": {"Mo": {"effective_coordination_number": 3.89, "oxygen_bond_angstrom": 1.79, "share_of_its_oxygens_on_Si": 0.18, "share_of_its_oxygens_on_Hf": 0.35}, "Pr": {"effective_coordination_number": 5.48, "oxygen_bond_angstrom": 2.407, "share_of_its_oxygens_on_Si": 0.33, "share_of_its_oxygens_on_Hf": 0.33}}, "Si_O_Si_bridges": 45, "oxygens_on_one_Si": 7, "O_O_bonds": 0}, "structure_from_the_learned_potentials": {"cell_angstrom": [10.5, 10.5, 30.0], "elements": "O Si O Si O O O Si Si Si Si O O O O O O O Si O O O O O O O O Si Si O O O Si Si Si Si O O O O O Si O Si Si O O Si O O O Si Si Si O O Si O O O O O O O O O O Si Si O O Si O O O O Hf O Hf O Hf O O O O O O O Hf O O O O Hf O Hf Hf Hf Hf Hf O O O O O O O O Hf Hf O O O O O O O O Hf Hf O O Hf O Hf O O Hf O Hf O Hf O O Hf O Hf O Hf Hf O Hf O O Pr Mo O O O Mo O O O O O O O O Mo Mo O O O O Pr O Pr O Pr O", "tags": "11100011011101111000110011011101001011001111000111100000000100000100000112211211111112122112122122112222121111211122211212222222211211212212112211111111111111111111111111", "positions_angstrom": [[3.523, 8.62, 11.838], [3.188, 2.146, 12.277], [6.222, 2.862, 9.515], [8.991, 2.382, 6.404], [5.299, 9.043, 7.303], [9.316, 6.219, 5.318], [2.537, 0.973, 13.145], [7.775, 1.225, 12.097], [4.609, 7.704, 7.886], [2.151, 4.88, 11.454], [5.898, 3.406, 12.85], [1.775, 10.3, 10.387], [9.418, 9.768, 7.665], [8.842, 9.483, 11.603], [7.124, 5.317, 9.754], [3.246, 6.084, 11.494], [4.522, 5.008, 9.446], [3.86, 3.095, 8.191], [1.38, 1.75, 6.763], [6.755, 5.609, 5.31], [2.545, 3.633, 12.384], [4.666, 7.658, 9.528], [10.026, 8.776, 5.317], [5.055, 3.831, 6.052], [5.649, 4.427, 11.648], [8.1, 1.385, 10.479], [8.08, 2.36, 7.758], [5.874, 4.364, 10.042], [10.204, 6.554, 11.551], [0.401, 9.193, 17.064], [10.437, 7.407, 7.516], [7.338, 2.723, 12.644], [5.292, 5.45, 5.984], [2.692, 6.386, 6.335], [2.649, 0.87, 9.503], [8.342, 5.941, 8.944], [9.328, 3.837, 16.062], [9.582, 6.013, 10.119], [0.071, 2.704, 6.676], [8.96, 0.892, 5.7], [2.025, 4.39, 9.891], [1.235, 8.787, 10.458], [0.702, 5.374, 11.989], [6.136, 10.293, 13.793], [9.948, 10.167, 6.167], [8.339, 5.241, 7.503], [8.464, 3.611, 5.485], [7.304, 1.708, 9.066], [4.853, 9.461, 14.306], [9.079, 7.011, 12.681], [4.688, 2.351, 12.92], [4.161, 2.634, 6.669], [5.199, 0.071, 7.818], [8.218, 5.172, 5.884], [0.951, 0.298, 6.165], [2.693, 2.35, 5.998], [10.4, 7.28, 5.885], [2.547, 5.174, 7.428], [3.906, 0.121, 8.796], [10.308, 8.894, 9.789], [8.208, 7.57, 8.785], [5.4, 6.366, 7.351], [3.919, 6.022, 5.301], [6.625, 0.3, 8.526], [1.715, 1.569, 8.326], [3.218, 1.851, 10.665], [4.995, 1.237, 6.692], [9.597, 8.398, 8.515], [3.162, 4.442, 8.756], [3.12, 7.67, 7.229], [1.366, 6.71, 5.483], [3.526, 7.498, 10.696], [5.691, 9.759, 17.263], [1.76, 9.703, 24.695], [1.761, 6.205, 24.699], [8.139, 9.807, 20.159], [3.882, 4.518, 20.593], [1.758, 2.703, 24.695], [6.338, 9.557, 19.172], [0.025, 6.23, 20.972], [4.038, 1.075, 20.542], [7.521, 7.894, 18.395], [2.506, 4.529, 19.053], [2.735, 6.276, 20.792], [8.413, 10.106, 17.181], [4.165, 4.456, 22.686], [1.258, 4.422, 14.814], [9.415, 4.461, 22.684], [2.911, 7.954, 24.271], [2.868, 9.895, 20.331], [0.004, 9.595, 21.098], [9.418, 7.953, 22.686], [2.865, 10.086, 16.662], [2.907, 0.954, 24.268], [6.686, 0.956, 22.882], [1.271, 6.186, 19.239], [0.325, 9.703, 23.166], [5.576, 6.205, 23.17], [3.728, 8.03, 20.544], [9.171, 8.001, 20.633], [9.412, 0.96, 22.683], [1.44, 4.456, 22.881], [9.451, 9.707, 24.634], [9.449, 2.708, 24.635], [7.755, 4.58, 19.061], [9.453, 6.205, 24.641], [2.269, 7.968, 18.919], [5.129, 7.848, 19.095], [1.916, 9.972, 18.376], [9.167, 4.432, 20.517], [6.69, 4.457, 22.88], [2.967, 1.349, 18.696], [0.098, 2.683, 21.017], [4.306, 6.37, 15.197], [4.161, 0.955, 22.685], [7.012, 6.205, 24.698], [4.202, 9.706, 24.643], [8.769, 0.768, 13.306], [6.548, 2.905, 19.155], [8.157, 0.956, 24.267], [2.806, 2.713, 20.831], [4.202, 6.203, 24.639], [8.161, 7.954, 24.27], [1.445, 7.955, 22.879], [2.908, 4.453, 24.269], [7.009, 2.707, 24.697], [6.692, 7.954, 22.881], [5.572, 2.706, 23.169], [7.011, 9.704, 24.696], [9.545, 0.856, 20.555], [5.367, 2.777, 21.009], [5.573, 9.704, 23.17], [8.189, 2.398, 20.247], [7.961, 6.382, 20.732], [0.322, 2.706, 23.166], [6.001, 4.207, 14.298], [8.159, 4.456, 24.269], [1.436, 0.954, 22.879], [1.429, 2.767, 19.282], [0.324, 6.206, 23.17], [5.225, 4.501, 19.068], [6.478, 6.172, 19.333], [4.167, 7.961, 22.688], [4.199, 2.705, 24.638], [2.545, 9.356, 13.756], [5.114, 4.937, 15.759], [5.572, 1.001, 19.145], [4.018, 3.771, 16.386], [10.454, 9.298, 14.036], [0.546, 4.319, 16.34], [10.035, 7.613, 18.859], [0.697, 7.949, 11.796], [0.001, 4.373, 19.099], [0.909, 5.9, 17.153], [0.367, 0.877, 19.022], [8.769, 7.614, 15.953], [6.317, 0.974, 14.885], [6.201, 5.733, 16.939], [9.275, 8.548, 17.325], [9.009, 8.877, 13.156], [2.184, 7.713, 9.75], [1.266, 2.878, 17.157], [7.344, 9.094, 14.078], [5.302, 6.164, 21.035], [4.506, 1.176, 16.693], [6.416, 0.27, 12.268], [6.147, 8.069, 16.03], [5.322, 9.662, 20.992], [8.307, 1.755, 15.71], [6.695, 2.453, 17.21]]}, "structure_after_r2SCAN": {"cell_angstrom": [10.5, 10.5, 30.0], "elements": "O Si O Si O O O Si Si Si Si O O O O O O O Si O O O O O O O O Si Si O O O Si Si Si Si O O O O O Si O Si Si O O Si O O O Si Si Si O O Si O O O O O O O O O O Si Si O O Si O O O O Hf O Hf O Hf O O O O O O O Hf O O O O Hf O Hf Hf Hf Hf Hf O O O O O O O O Hf Hf O O O O O O O O Hf Hf O O Hf O Hf O O Hf O Hf O Hf O O Hf O Hf O Hf Hf O Hf O O Pr Mo O O O Mo O O O O O O O O Mo Mo O O O O Pr O Pr O Pr O", "tags": "11100011011101111000110011011101001011001111000111100000000100000100000112211211111112122112122122112222121111211122211212222222211211212212112211111111111111111111111111", "positions_angstrom": [[2.895, 8.572, 11.551], [3.182, 2.043, 12.276], [6.252, 2.849, 9.524], [8.991, 2.382, 6.404], [5.299, 9.043, 7.303], [9.316, 6.219, 5.318], [2.514, 0.95, 13.239], [7.786, 1.056, 11.904], [4.609, 7.704, 7.886], [2.2, 4.782, 11.464], [5.916, 3.226, 12.75], [1.676, 10.205, 10.194], [9.418, 9.768, 7.665], [8.686, 9.217, 11.448], [7.096, 5.352, 9.753], [3.282, 6.017, 11.541], [4.523, 5.009, 9.45], [3.86, 3.095, 8.191], [1.38, 1.75, 6.763], [6.755, 5.609, 5.31], [2.673, 3.577, 12.394], [4.562, 7.665, 9.538], [10.026, 8.776, 5.317], [5.055, 3.831, 6.052], [5.661, 4.35, 11.646], [8.205, 1.314, 10.349], [8.08, 2.36, 7.758], [5.884, 4.353, 10.035], [10.177, 6.325, 11.461], [0.398, 8.911, 16.53], [10.437, 7.407, 7.516], [7.335, 2.533, 12.49], [5.292, 5.45, 5.984], [2.692, 6.386, 6.335], [2.598, 0.802, 9.476], [8.342, 5.941, 8.944], [9.199, 3.581, 15.723], [9.614, 5.842, 10.01], [0.071, 2.704, 6.676], [8.96, 0.892, 5.7], [2.057, 4.324, 9.902], [1.308, 8.64, 10.516], [0.723, 5.217, 11.936], [6.09, 9.952, 13.414], [9.948, 10.167, 6.167], [8.339, 5.241, 7.503], [8.464, 3.611, 5.485], [7.318, 1.697, 9.029], [4.765, 9.119, 13.811], [8.97, 6.653, 12.547], [4.732, 2.147, 12.796], [4.161, 2.634, 6.669], [5.199, 0.071, 7.818], [8.218, 5.172, 5.884], [0.951, 0.298, 6.165], [2.693, 2.35, 5.998], [10.4, 7.28, 5.885], [2.547, 5.174, 7.428], [3.906, 0.121, 8.796], [10.35, 8.766, 9.804], [8.208, 7.57, 8.785], [5.4, 6.366, 7.351], [3.919, 6.022, 5.301], [6.625, 0.3, 8.526], [1.715, 1.569, 8.326], [3.126, 1.743, 10.684], [4.995, 1.237, 6.692], [9.597, 8.398, 8.515], [3.162, 4.442, 8.756], [3.12, 7.67, 7.229], [1.366, 6.71, 5.483], [3.353, 7.338, 10.581], [5.73, 9.355, 16.71], [1.796, 9.357, 24.097], [1.797, 5.859, 24.102], [8.166, 9.495, 19.662], [3.899, 4.19, 19.989], [1.794, 2.356, 24.098], [6.394, 9.245, 18.587], [0.078, 5.863, 20.368], [4.068, 0.725, 19.946], [7.67, 7.631, 17.953], [2.52, 4.181, 18.474], [2.78, 5.942, 20.19], [8.441, 9.931, 16.798], [4.201, 4.109, 22.088], [0.991, 4.014, 14.309], [9.45, 4.115, 22.087], [2.947, 7.608, 23.673], [2.897, 9.548, 19.784], [0.063, 9.238, 20.501], [9.454, 7.607, 22.088], [2.83, 9.717, 16.089], [2.943, 0.607, 23.67], [6.722, 0.61, 22.285], [1.312, 5.87, 18.628], [0.361, 9.357, 22.568], [5.612, 5.859, 22.572], [3.782, 7.685, 19.952], [9.202, 7.675, 20.033], [9.447, 0.614, 22.085], [1.476, 4.109, 22.283], [9.487, 9.361, 24.036], [9.485, 2.362, 24.038], [7.764, 4.21, 18.626], [9.489, 5.859, 24.044], [2.352, 7.633, 18.327], [5.215, 7.519, 18.54], [1.92, 9.625, 17.854], [9.254, 4.101, 19.946], [6.726, 4.11, 22.282], [2.986, 0.966, 18.123], [0.126, 2.362, 20.42], [4.416, 5.753, 15.252], [4.197, 0.608, 22.088], [7.048, 5.858, 24.101], [4.238, 9.36, 24.046], [8.786, 0.621, 13.093], [6.559, 2.581, 18.621], [8.192, 0.609, 23.67], [2.848, 2.361, 20.238], [4.238, 5.856, 24.041], [8.197, 7.608, 23.672], [1.481, 7.608, 22.282], [2.943, 4.106, 23.672], [7.045, 2.361, 24.099], [6.728, 7.607, 22.284], [5.608, 2.36, 22.572], [7.047, 9.358, 24.098], [9.573, 0.5, 19.979], [5.401, 2.462, 20.399], [5.609, 9.358, 22.573], [8.234, 1.976, 19.572], [8.027, 6.059, 20.194], [0.358, 2.359, 22.569], [6.098, 3.907, 14.233], [8.195, 4.109, 23.671], [1.472, 0.608, 22.281], [1.455, 2.417, 18.69], [0.36, 5.86, 22.572], [5.213, 4.199, 18.395], [6.566, 5.862, 18.778], [4.203, 7.614, 22.091], [4.235, 2.358, 24.04], [2.312, 9.31, 13.787], [5.29, 4.35, 15.838], [5.607, 0.688, 18.512], [3.997, 3.214, 16.093], [10.384, 9.175, 13.835], [0.444, 3.977, 15.894], [10.123, 7.319, 18.28], [0.477, 7.778, 11.796], [0.018, 4.033, 18.462], [0.952, 5.594, 16.579], [0.413, 0.518, 18.468], [8.712, 7.447, 15.412], [6.291, 0.606, 14.529], [6.519, 5.513, 16.678], [9.253, 8.323, 16.82], [9.026, 8.519, 12.931], [1.987, 7.374, 9.684], [1.196, 2.484, 16.604], [7.269, 8.761, 13.7], [5.334, 5.789, 20.447], [4.549, 0.827, 16.163], [6.442, 0.07, 11.954], [6.082, 7.57, 15.483], [5.355, 9.359, 20.396], [8.313, 1.472, 15.241], [6.511, 2.461, 16.605]]}, "notes_on_the_results": {"known_limit": "Where our DFT code holds a lanthanide's 4f shell in the core, it uses pslibrary's PAW files with an added f projector. That projector was set by agreement with VASP, so a repeat in VASP isn't wholly independent. "}, "run_times": ["melt and quench of 2 cells with the learned potential PET-MAD, 64 runs (170 atoms): 4,188 to 8,327 s each on 4 vCPUs (AMD EPYC).", "r²SCAN relaxation in our DFT code, 128 runs (170 atoms): 178 to 1,289 s each on 16 vCPUs (AMD EPYC, Intel Xeon).", "HSE06 single point in our DFT code, 4 runs (170 atoms): 519 to 1,327 s each on 16 vCPUs (AMD EPYC, Intel Xeon)."]}